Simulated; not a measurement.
{"series": "RuH(PF3)4* → Ru(PF3)4* + H*, on the clean faces of conductors", "what_changes": "the face", "about": "These values are gathered from the members' own records, and the series may have further members that aren't given here. A pair of members is compared in the methods that have both. The methods disagree on it if two put it in opposite orders, each by more than any stated margin, and it's otherwise too close to tell if one is within that margin. Signs are counted likewise. A percentage is null where the mean size is within the margin. Agreement between methods doesn't show that they're right.", "quantities": [{"quantity": "the reaction's energy, in eV", "methods_and_checks": ["Plane-wave PAW DFT. rev-vdW-DF2 made the structures and vibrations, from starts that learned potentials proposed, and r²SCAN+rVV10, optB88-vdW and RPBE are single points on those structures. optB88-vdW is close kin to rev-vdW-DF2, so their agreement shows little, and RPBE has no dispersion, so it binds large fragments too weakly. A star marks what is adsorbed. Each fragment is alone in its cell on a clean face, where a film that grows is crowded and rough. Energies are electronic, with no zero-point energy unless they say so. Against 9 binding energies of H, O and small molecules on Ru, Rh and Ir, derived from measurements, the mean absolute error was 0.33 eV (29% of the mean size) in rev-vdW-DF2, 0.49 (43%) in r²SCAN+rVV10, 0.33 (29%) in optB88-vdW and 0.29 (25%) in RPBE. In rev-vdW-DF2, all of them were too strong. RPBE's error is mostly that of NH₃ and two alkanes, which it binds too weakly or not at all. In rev-vdW-DF2, 7 differences between them of over 0.2 eV (0.61 on average) were 25% off, and 100% had the right sign. So rev-vdW-DF2 missed our pass mark (0.2 eV and 25%, with differences under 50% off and 85% right in sign). Trends between faces are barely tested. No measured case had a halogen, a precursor or a large ligand, or was on Mo or a compound. In all 26 whole reactions that were checked against tabulated enthalpies (of metal halides, carbonyls and RuO₄), all four methods put the way from the gaseous precursor to the film too far uphill, by a mean 1.6 to 1.9 eV a molecule (47% to 57% of the mean size). Their spread doesn't show this error, and how it's shared among the steps is unknown."], "members": [{"member": "CsCl-type RuSi(110)", "rev-vdW-DF2": -0.63, "r²SCAN+rVV10": -0.69, "optB88-vdW": -0.54, "RPBE": -0.1}, {"member": "Ru(0001)", "rev-vdW-DF2": -0.23, "r²SCAN+rVV10": -0.22, "optB88-vdW": -0.26, "RPBE": -0.32}, {"member": "RuAl(100)", "rev-vdW-DF2": -0.53, "r²SCAN+rVV10": -0.23, "optB88-vdW": -0.64, "RPBE": -0.29}, {"member": "RuAl(110)", "rev-vdW-DF2": -0.45, "r²SCAN+rVV10": -0.46, "optB88-vdW": -0.43, "RPBE": -0.47}], "agreement": {"margin": 0.05, "all methods but RPBE": {"on_each_member's_sign": {"agree": 4, "disagree": 0}, "on_each_pair's_order": {"agree": 3, "disagree": 2, "too_close_to_tell": 1}}, "all methods": {"on_each_member's_sign": {"agree": 4, "disagree": 0}, "on_each_pair's_order": {"agree": 1, "disagree": 4, "too_close_to_tell": 1}}, "r²SCAN+rVV10 against rev-vdW-DF2": {"on_each_member's_sign": {"agree": 4, "disagree": 0}, "on_each_pair's_order": {"agree": 4, "disagree": 1, "too_close_to_tell": 1}, "mean_difference": 0.06, "mean_absolute_difference_as_percent_of_the_mean_size": 20.7, "mean_absolute_difference_in_changes_between_members_as_percent_of_their_mean_size": 85.9}, "optB88-vdW against rev-vdW-DF2": {"on_each_member's_sign": {"agree": 4, "disagree": 0}, "on_each_pair's_order": {"agree": 5, "disagree": 1}, "mean_difference": -0.0075, "mean_absolute_difference_as_percent_of_the_mean_size": 13.6, "mean_absolute_difference_in_changes_between_members_as_percent_of_their_mean_size": 50.8}, "RPBE against rev-vdW-DF2": {"on_each_member's_sign": {"agree": 4, "disagree": 0}, "on_each_pair's_order": {"agree": 1, "disagree": 4, "too_close_to_tell": 1}, "mean_difference": 0.165, "mean_absolute_difference_as_percent_of_the_mean_size": 47.8, "mean_absolute_difference_in_changes_between_members_as_percent_of_their_mean_size": 165.6}}}, {"quantity": "the barrier, as the rise from the reactants to the highest of them, the top and the products, in eV", "methods_and_checks": ["Plane-wave PAW DFT. rev-vdW-DF2 made the structures and vibrations, from starts that learned potentials proposed, and r²SCAN+rVV10, optB88-vdW and RPBE are single points on those structures. optB88-vdW is close kin to rev-vdW-DF2, so their agreement shows little, and RPBE has no dispersion, so it binds large fragments too weakly. A star marks what is adsorbed. Each fragment is alone in its cell on a clean face, where a film that grows is crowded and rough. Energies are electronic, with no zero-point energy unless they say so. Against 15 barriers of small molecules on Ru, Rh, Ir and NiAl, derived from measurements (three are those of functionals that match molecular beams, one of them RPBE), the mean absolute error was 0.41 eV (46% of the mean size) in rev-vdW-DF2, 0.50 (55%) in r²SCAN+rVV10, 0.35 (39%) in optB88-vdW and 0.16 (18%) in RPBE. On average rev-vdW-DF2 put the 7 from the gas 0.56 eV (77%) too low, the 5 splittings on the surface 0.29 eV (31%) too low and the 3 recombinations 0.28 eV (22%) too high. In rev-vdW-DF2, 29 differences between them of over 0.2 eV (0.87 on average) were 58% off, and 86% had the right sign. So rev-vdW-DF2 missed our pass mark (0.2 eV and 25%, with differences under 50% off and 85% right in sign). RPBE met it. Trends between faces are barely tested. No measured case had a halogen, a precursor or a large ligand, or was on Mo or a silicide. In all 26 whole reactions that were checked against tabulated enthalpies (of metal halides, carbonyls and RuO₄), all four methods put the way from the gaseous precursor to the film too far uphill, by a mean 1.6 to 1.9 eV a molecule (47% to 57% of the mean size). Their spread doesn't show this error, and how it's shared among the steps is unknown."], "members": [{"member": "CsCl-type RuSi(110)", "note": "On the lowest proposed path DFT couldn't converge this step's saddle, so the barrier is only an estimate, which may be too high or too low.", "r²SCAN+rVV10": 0.39, "optB88-vdW": 0.55, "RPBE": 0.83}, {"member": "Ru(0001)", "note": "The Ru–H distance is already 2.10 Å in the minimum before this saddle, as such a bond is stretched in the reactant too. ", "r²SCAN+rVV10": 0.18, "optB88-vdW": 0.15, "RPBE": 0.19}, {"member": "RuAl(100)", "note": "On the lowest proposed path DFT couldn't converge this step's saddle, so the barrier is only an estimate, which may be too high or too low.", "rev-vdW-DF2": 0.12, "r²SCAN+rVV10": 0.53, "optB88-vdW": 0.03}, {"member": "RuAl(110)", "rev-vdW-DF2": 0.23, "r²SCAN+rVV10": 0.24, "optB88-vdW": 0.22, "RPBE": 0.23}]}]}